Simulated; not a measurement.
{"property": "core-level binding energies and their shifts (XPS)", "surface": "bare Ge(100), with buckled dimers (p(2×2))", "species": "C6H6 (benzene), adsorbed whole. 2 of its C are each bonded to 1 Ge of the surface.", "structure_from": "r²SCAN+rVV10 in our DFT code relaxed it, after a search with a learned potential. It's the lowest structure found in which the adsorbate stays whole, and its reactions, which may lead lower, weren't searched for. In that functional it lies at -0.73 eV from the clean slab and the free adsorbate.", "series": ["Core levels after adsorption of aromatic rings on bare Ge(100), with buckled dimers (p(2×2)), changing the ring"], "slab": "The slab was cut from the bulk crystal, with 7 atomic layers and an H-capped back. The lowest 2 layers and their H are held. Here its cell has 56 Ge, 22 H and 6 C in all, on 1.28 nm², which makes 0.78 of the added species per nm². The p(2×2) buckling stands in for the real face's closely related c(4×2).", "definition": "A binding energy is the energy that takes one electron out of that atom's core shell, with the other electrons relaxed and the nuclei held, as in the main line of an X-ray photoelectron spectrum (XPS). It counts from the clean face's vacuum level, with the substrate's own lines held where they are on the clean face, as spectra are aligned in practice. A measured spectrum counts from the sample's Fermi level, and so lies several eV lower, so it's the distances between the lines here, the substrate's included, that compare with one. A shift is this line less the other, so that a positive one is a higher binding energy. Its initial-state part is the change in the depth of the shell's Kohn–Sham level without a hole, and its final-state part is the rest, which is negative where the hole is better screened. Satellites, multiplets and vibrations are left out.", "method": "Plane-wave PAW DFT in VASP 6.6.1, in r²SCAN, HSE06 and PBEsol, all on that one structure, with a cutoff of 450 eV, real-space projectors, Gaussian smearing of 0.05 eV, a shifted 2×2 mesh, and the Coulomb kernel cut off across the vacuum. The PAW files are Ge_d, H and C. Each energy is the difference of two self-consistent total energies, with and without the hole (ΔSCF). The hole is spherical and has no spin, and the rest of the core is frozen. The runs have no spin. The electron leaves the slab. Our own classical correction turns the thin slab, with a hole in every cell, into a thick solid with one hole. It treats the hole as a charge in a layered dielectric (after Komsa and Pasquarello, Phys. Rev. Lett. 110, 095505, 2013), whose permittivity is the slab's own answer to a field in r²SCAN. With a hole the bands' fillings are held, with few or no empty bands, so VASP's warnings of too few bands and of their order are expected. The energy is minimised until a step gains under 3 meV, or for at most 16 steps (twice, if those still gain over 30), in PBEsol from the ground state's orbitals, and then in each other functional from the last one's. That aims at the state which grows out of the ground state, though where the hole pulls an empty level down, electrons can drift into it. Ge's 3d shell is in the valence, so a hole in its 3p shell stands in for one in 3d. HSE06 took one point of that mesh, plus r²SCAN's change from there to the whole mesh. Charges are Bader's, from critic2, and count the hole's own. They're only a rough guide to a shift, since a hole makes its atom's basin swell, and the border between two atoms of one element moves easily. So a species' gain of Bader electrons overstates what the hole draws from the slab, most of all where its atom is bonded to the surface. A bond here is a distance within about 0.4 Å of the sum of two covalent radii.", "scale": "The calculation gives only differences, so each functional is made to match one measured line of each element, which no shift depends on: C 1s at 290.84 eV in CH4 gas (as given by Wang and Chong, 2025); Ge 3d5/2 at 36.85 eV in GeH4 gas (our estimate from the unresolved doublet's 36.9 eV in Perry and Jolly, 1973, on a later calibration).", "known_errors": "Our lab check was on bare and ended faces of Si, Ge, diamond and SiC, small organic molecules on Si and Ge, and bare III–V faces. r²SCAN missed 31 measured shifts between two lines of one element in one sample by 0.12 eV on average, or 25% of their mean size (HSE06 by 0.12 eV and PBEsol by 0.14 eV), and by 0.6 at most, and had the right sign in 24 of the 25 of 0.2 eV or more. It missed 6 distances between lines of unlike elements by 0.17 eV on average, or 0.06% (HSE06 by 0.16 eV and PBEsol by 0.24 eV), and by 0.3 at most. In a change of those from one species or surface to another it missed by 0.23 eV, or 25% of the changes' mean size. That met our own marks. On the molecules by which we chose the PAW files, r²SCAN's shifts differed on average from those of all-electron PySCF, whose whole core relaxes, by 0.05 eV for C (1%; 10 molecules; 0.03 eV in the final-state part alone) and 0.04 eV for Ge (1%; 5 molecules; 0.10 eV in the final-state part alone). In tests on a few insulators and semiconductors, a line moved by 0.03 eV on average and 0.16 at most with the holes twice as far apart, at the same coverage (21 holes, in PBEsol); by 0.03 eV on average and 0.10 at most with a thicker slab (9 holes, in PBEsol); by 0.01 eV on average and 0.08 at most with a finer k-mesh (15 holes, in PBEsol); by 0.03 eV on average and 0.13 at most with a cutoff of 600 eV and exact projectors (9 holes, in r²SCAN). No shift of a surface species from a free molecule was checked against measurements, and such a one also has the error of the face's vacuum level. The lines are for this coverage, and include the field of the species in the other cells. In three PBEsol tests outside metals, a quarter of the coverage moved a line by 0.14 to 0.37 eV, or 14 to 27% of the species' change to the vacuum level. A line also depends on its structure: bonds 0.02 Å shorter moved one molecule's Hf 4f by 0.22 eV.", "substrate": {"about": "Its own lines are of a hole on one atom near the clean slab's middle, which is only 4 Å under its outermost atoms, moved by their initial-state shifts to the mean of that element's atoms there.", "binding_energy_eV": {"Ge 3d5/2": {"r²SCAN": 33.8, "HSE06": 33.82, "PBEsol": 33.82}}, "standard_deviation_of_those_atoms'_levels_in_r²SCAN_eV": {"Ge": 0.07}, "electronic_permittivity_in_the_slab's_middle_in_r²SCAN": 15.6, "change_of_the_vacuum_level_from_the_clean_face's_in_r²SCAN_eV": -0.32}, "lines": [{"line": "C 1s", "atom": "C1", "which_is": "C in C6H6, bonded to H and 2 C, and to Ge of the surface", "atoms_like_it_with_itself": 2, "bond_lengths_ang": {"H": [1.09], "C": [1.48, 1.48], "surface Ge": [2.08]}, "height_over_the_clean_face's_outermost_heavy_atom_ang": 1.6, "binding_energy_eV": {"r²SCAN": 289.02, "HSE06": 289.01, "PBEsol": 289.08}, "shifts": [{"from": "free C6H6's C bonded to H and 2 C", "eV": {"r²SCAN": -1.3, "HSE06": -1.35, "PBEsol": -1.32}, "initial-state_part_in_r²SCAN_eV": 0.97, "final-state_part_in_r²SCAN_eV": -2.27}], "in_r²SCAN": {"bader_charge_without_and_with_the_hole_e": [-0.2, -1.2], "species'_gain_of_bader_electrons_with_the_hole": 0.56, "range_of_the_like_atoms'_initial-state_shifts_from_this_one_eV": [0.0, 0.07], "correction_for_the_hole's_images_already_included_eV": 2.47}}, {"line": "C 1s", "atom": "C2", "which_is": "C in C6H6, bonded to H and 2 C", "atoms_like_it_with_itself": 4, "bond_lengths_ang": {"H": [1.08], "C": [1.34, 1.48]}, "height_over_the_clean_face's_outermost_heavy_atom_ang": 2.0, "binding_energy_eV": {"r²SCAN": 288.78, "HSE06": 288.79, "PBEsol": 288.83}, "shifts": [{"from": "free C6H6's C bonded to H and 2 C", "eV": {"r²SCAN": -1.54, "HSE06": -1.57, "PBEsol": -1.57}, "initial-state_part_in_r²SCAN_eV": 0.59, "final-state_part_in_r²SCAN_eV": -2.13}], "in_r²SCAN": {"bader_charge_without_and_with_the_hole_e": [-0.11, -1.24], "species'_gain_of_bader_electrons_with_the_hole": 0.41, "correction_for_the_hole's_images_already_included_eV": 2.55}}, {"line": "Ge 3d5/2", "atom": "Ge3", "which_is": "surface Ge bonded to 3 Ge, and to C of the species", "atoms_like_it_with_itself": 2, "bond_lengths_ang": {"Ge": [2.47, 2.47, 2.49], "species C": [2.08]}, "height_over_the_clean_face's_outermost_heavy_atom_ang": -0.4, "binding_energy_eV": {"r²SCAN": 33.7, "HSE06": 33.73, "PBEsol": 33.75}, "shifts": [{"from": "the substrate's own line", "eV": {"r²SCAN": -0.1, "HSE06": -0.09, "PBEsol": -0.07}, "initial-state_part_in_r²SCAN_eV": -0.19, "final-state_part_in_r²SCAN_eV": 0.09}], "in_r²SCAN": {"bader_charge_without_and_with_the_hole_e": [0.29, -0.04], "range_of_the_like_atoms'_initial-state_shifts_from_this_one_eV": [0.0, 0.16], "correction_for_the_hole's_images_already_included_eV": 2.27}}], "agreement_of_the_functionals": {"shifts_whose_sign_they_agree_on": 2, "shifts_whose_sign_they_disagree_on": 0, "other_shifts_within_0.1_eV_of_zero_in_one_or_more": 1, "their_mean_span": "0.04 eV, or 4% of the shifts' mean size"}, "clean_face's_top_atoms'_binding_energies_in_r²SCAN_eV": ["Ge bonded to 3 Ge, 0.0 Å deep: 33.29", "Ge bonded to 4 Ge, 1.6 Å deep: 33.65", "Ge bonded to 3 Ge, 0.8 Å deep: 33.86"], "structure": {"about": "In Å, with z along the outward normal. The atoms with lines are numbered, and the rest of the species and the slab's nearest atoms follow.", "cell_ang": [[11.313, 0.0, 0.0], [0.0, 11.313, 0.0], [0.0, 0.0, 22.0]], "atoms": ["C1 0.00 0.00 0.00", "C2 1.39 0.34 0.38", "Ge3 0.05 -0.05 -2.08", "C -0.35 -1.39 0.38", "C 0.60 -2.34 0.35", "C 1.98 -1.99 -0.06", "C 2.34 -0.61 0.35", "H 1.62 1.37 0.66", "H -0.74 0.74 0.30", "H -1.37 -1.62 0.66", "H 0.38 -3.37 0.61", "H 2.73 -2.74 0.18", "H 3.37 -0.38 0.61", "Ge 1.81 -1.81 -2.11", "Ge -1.86 -1.13 -3.21", "Ge 1.12 1.86 -3.22", "Ge 2.80 2.89 -1.63", "Ge -2.89 -2.80 -1.63"]}, "run_times": ["the ground state of a slab in VASP, in PBEsol and then r²SCAN, with its answer to a field (84 atoms): 1,290 s on 16 vCPUs (AMD EPYC).", "the ground state of a slab in VASP, in PBEsol and then r²SCAN and then HSE06 (84 atoms): 3,118 s on 16 vCPUs (AMD EPYC).", "a core hole of a slab in VASP, in PBEsol and then r²SCAN, 3 runs (84 atoms): 486 to 872 s each on 16 vCPUs (AMD EPYC, Intel Xeon).", "a core hole of a slab in VASP, in PBEsol and then r²SCAN and then HSE06, 3 runs (84 atoms): 1,226 to 1,601 s each on 16 vCPUs (AMD EPYC)."]}